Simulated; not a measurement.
{"formula": "Pd9Pt2Au", "space_group": "P4/mmm", "property": "magnetic ground state among collinear orders", "method": {"name": "r²SCAN", "program": "dft", "known_error": "On metals with no moment on V to Ni or in an f shell in our tests, it told rightly whether a magnet has a net moment or is an antiferromagnet in 4 of 7, gave moments to 7 of 18 that have no magnetic order, and made weak magnets' moments several times too large. Its competing phases and elements may have used any of our builds. Put on one zero, their energies agreed within 0.13 meV per atom in nine of ten, but about one magnetic run in fifty ended in another state."}, "notes": ["The moments are spins alone, and a site's is that within a sphere whose radius is about 0.4 of its atom's shortest bond.", "A label such as Pd1 counts that element's sites, in the structure's order.", "The values with spin–orbit coupling rest on a further run, with no atom moved and the spins started along c. All the others leave it out.", "The magnetic orders were compared without spin–orbit coupling, which is strong on Pt, and can change which is lowest."], "caution": "Some of these results are doubtful; see the notes after them.", "structure": {"cell": {"a": 3.93, "c": 11.799}, "sites": [["Pd", "1a", 0, 0, 0], ["Pd", "2e", 0, 0.5, 0.5], ["Pd", "2g", 0, 0, 0.3348], ["Pd", "4i", 0, 0.5, 0.1703], ["Pt", "2h", 0.5, 0.5, 0.336], ["Au", "1c", 0.5, 0.5, 0]], "relaxed_in": "r²SCAN", "starting_structure": "a calculated one from the Alexandria database"}, "values": {"magnetic_order": "ferromagnetic", "kind_of_order_is_decided_in_this_method": false, "net_moment_μB_per_formula_unit": 3.05, "magnetisation_T": 0.2, "site_moments_μB": {"Pd1": 0.22, "Pd2": 0.34, "Pd3": 0.3, "Pd4": 0.25, "Pt": 0.34}, "spin_polarisation_at_fermi_level_percent": -32, "with_spin_orbit": {"sizes_of_spin_moments_μB": {"Pd": 0.21, "Pt": 0.21}, "net_spin_moment_μB_per_formula_unit": 2.24}, "without_it_on_the_same_k_points": {"sizes_of_spin_moments_μB": {"Pd": {"from": 0.31, "to": 0.45}, "Pt": 0.49}, "net_spin_moment_μB_per_formula_unit": 4.28}, "list_of_orders": [{"order": "parallel spins (0.4 μB on Pd and 0.5 μB on Pt)", "energy_meV_per_magnetic_atom": 0}, {"order": "no moments", "energy_meV_per_magnetic_atom": 1.6}, {"order": "spins opposed in all of the Pd4–Pd4 pairs at 4.01 Å (0.3 μB on only 8/9 of the Pd)", "energy_meV_per_magnetic_atom": 4.8}]}, "ground_state": {"method": "r²SCAN", "program": "dft", "energy_above_hull_meV_per_atom": 7}, "notes_on_the_results": {"notes": ["By their coarse meshes of k-points, the list's energies can be several meV off.", "The polarisation is averaged over about 0.1 eV, and is negative since it favours the minority spin.", "The magnetic order is undecided, since the lowest states are too close to rank with confidence. One of them has no moments, and the values are for another. DFT often gives a metal weak moments that the real one lacks, so this one's may not be real.", "This is the lowest state found from 13 collinear starts. The list's distances and energies, per Pd or Pt atom, are from rougher runs with fewer k-points, on the structure relaxed from parallel spins. With the two compared states relaxed and with the full k-points, the best other state lies 1.8 meV per Pd or Pt atom higher.", "Its states at the Fermi level have no value with spin–orbit coupling, since the ground state and the further runs with it and without it don't all have the same net moment, which may or may not be the coupling's doing."]}}